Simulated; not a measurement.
{"property": "capture of carriers at a defect's level", "host": "rhombohedral LaAlO₃", "formula": "LaAlO3", "space_group": "R-3c", "defect": "N on a site of O", "symbol": "N_O", "level": "(+2/+1)", "method": "Every value is calculated by DFT, and not measured, in our plane-wave PAW DFT code. Each is under its method's name: the screened hybrid HSE06; DD-r²SCAN, which is r²SCAN with a share of 1/ε∞ = 0.226 of unscreened exact exchange; the middle-range hybrid HISS; or plain r²SCAN, whose gap is too narrow. The cell has 160 sites, on r²SCAN's lattice, with one mean-value k-point and smooth cutoffs centred on 510 eV (HSE06 and HISS) and 540 eV (DD-r²SCAN and r²SCAN). Each charge's start came from a search of many sites, shapes and spins in r²SCAN and HSE06, on an earlier build. HSE06 relaxed those starts. To find two states that a downhill path joins, one charge's structure is then given the other charge and relaxed. Each method relaxed both states at those spins, and followed each along the line through the minima, with closed shells kept unpolarised. Lower electronic states were searched for at both minima's structures, and not at the other points. The points take a looser SCF tolerance than the default, which moved a test's energy by under 0.2 meV. Where the carrier leaves its orbital on the defect, the difference of the two curves is extended as a straight line. Levels have Kumagai and Oba's correction (Phys. Rev. B 89, 195205), and count from that method's own band edges. The ions beyond the cell are added, as a second vibration that a point charge displaces, to the relaxation energies, Huang–Rhys factors, light, barriers and cross-sections. Cross-sections follow Alkauskas, Yan and Van de Walle (Phys. Rev. B 90, 075202), on each method's anharmonic curves. All take HSE06's electron–phonon coupling with the bands within 26 meV of the edge, uncorrected for the cell's charge, and a point charge's Sommerfeld factor at HSE06's harmonic mean mass. That analysis is by our own code. There is no spin–orbit coupling, dispersion term, vibrational entropy or narrowing of the gap by vibrations.", "lab_check": {"result": "This kind missed most of the marks that were set before it was compared with measurements. Only its levels passed. The figures are HSE06's, mostly for Si, Ge and GaN, and no gate oxide or silicon nitride was checked.", "levels": "Passed in HSE06 and DD-r²SCAN, and missed in the other two. 55 of 57 were found, and missed by 0.13 eV on average (10% of the gap), and by up to 0.67. DD-r²SCAN's missed by 0.13, HISS's by 0.18 and r²SCAN's by 0.28. Differences within a host missed by 0.14 eV, which is 90% of their mean size, though those over 0.2 eV had the right sign in 93% of pairs. The only three in oxides (Ga₂O₃ and ZnO) were all about 0.4 eV too shallow (34 to 71% of their depth). HSE06's gaps of GaN and AlN are 8% too narrow, and the other hybrids' 5 to 16% too wide. Oxides' gaps may be further off.", "relaxation_energies": "Missed. 20 were too large by 0.17 eV on average (53% of the measured mean), as an offset and not a factor, and the other hybrids' were larger still. In GaN about 0.07 eV of that comes from how the measured ones are defined. Changes within a host were good to 28%, and those over 0.1 eV had the right sign in 96% of pairs. Ten phonon energies were 37% too low, largely as they leave out the ions beyond the cell.", "light": "Missed. All 16 energies were too low, by 0.45 eV on average (17%; DD-r²SCAN's missed by 12% and HISS's by 11%) and by up to 1.3 in ZnO, though changes over 0.2 eV within a host all had the right sign. Ten widths in GaN were within 11% on average, but their order was unreliable.", "cross_sections": "Missed badly. 30 of 44 got a value. The 16 that release under three times their relaxation energy were off by a median factor of 10, and by up to 10⁵. The other 14 were off by a median factor of about 6,000, and by up to 10¹⁰ or more, nearly all too low, as were all 7 at attractive centres.", "barriers": "Missed. The cross-sections' own had a value for only 11, which missed by 0.02 eV on average, or as much as their size. Of the 16 classical barriers on the curves, 8 were under 0.1 eV, and the rest were 0.12 to 2.3 eV. So a high barrier or a small cross-section here doesn't show that the real capture is slow."}, "known_error": "A random sample, of 69 levels of 25 defects, was repeated in HSE06 in a cell about twice as large, at one k-point. In gaps over 2 eV the levels moved by 0.3% of the gap on average, the relaxation energies by 1.5% of their mean and the barriers by 5% of theirs. In narrower gaps those were 1.3%, 7% and 27%, the last mostly in a few cases. Cross-sections typically moved under twofold, but at worst by over 10⁵ (in Ge). By the later, fuller set of those repeats, about one in nine distances between the minima, and one in seven Huang–Rhys factors, moved by 10% or more. Searching 26 crossings in all coordinates changed their barriers by about 20% of their mean, and lowered 5 by over 0.1 eV. In a small cell, VASP's HSE06 repeated 172 sums of the two relaxation energies to 0.3% of their mean in the wider gaps, and to 0.5% in the narrower. In one more it ended in another electronic state, and was 55% higher. A barrier that rests on an extended curve is rough. Searching 61 defects again, with three times the random moves, found a lower state at 7 of their 183 stable charges (4%).", "definitions": "Q is the mass-weighted distance along the straight line from the higher charge's minimum (x = 0) to the lower's (x = 1). A charge's relaxation energy is its energy at the other's structure above its own minimum. Its phonon energy is from the cell's curvature along Q about that minimum, and its Huang–Rhys factor counts the phonons in its relaxation. A barrier on the curves is the least classical energy at which the two states meet, with the carrier at its band's edge. Tunnelling or a crossing off the line can make a real activation energy far lower, and a repulsive centre's field adds to it. Marcus's is (released − λ)²/4λ, for the mean relaxation energy λ, where the two are within twofold. A capture is inverted if it releases more than the final charge's relaxation energy. Light's energies are vertical ones, between the level and that band's edge. They're given where they lie in the gap and both charges keep the carrier on the defect, and don't show that it glows. A width is at half height, for a Gaussian. It takes one vibration along the line for all those in the cell, and so is narrower than they would give wherever soft and stiff ones both take part. A cross-section is for direct capture by many phonons alone, into one final structure, and is the coefficient over √(3kT/m), with the density-of-states mass. It leaves out capture through excited or hydrogen-like states, other vibrations, Auger capture and light, so a real one can be far larger. The carrier is taken to be in its band, though many oxides trap holes by themselves. A host's atom between the sites, with an empty site beside it, has sometimes just swung aside by about 1 Å, with its bonds whole. A small v is a vacancy.", "notes_with_values_in_HSE06_unless_they_name_another_method": ["Some of these results are doubtful; see the notes after them."], "band_gap_eV": {"HSE06": 5.47, "DD-r²SCAN": 6.24, "HISS": 6.16, "r²SCAN": 4.39}, "level_above_valence_band_eV": {"HSE06": 4.63, "DD-r²SCAN": 5.13, "HISS": 5.29, "r²SCAN": 3.84}, "distance_between_the_minima_u½Å": {"HSE06": 4.71, "DD-r²SCAN": 4.9, "HISS": 4.62, "r²SCAN": 4.32}, "longest_move_of_an_atom_Å": {"HSE06": 0.42, "DD-r²SCAN": 0.42, "HISS": 0.43, "r²SCAN": 0.38}, "part_of_each_relaxation_energy_from_ions_beyond_the_cell_eV": 0.33, "states": [{"charge": 2, "net_spin_μB": 1, "structure_in_HSE06": "One N lies on a 6-fold site of O, with 1 O at 1.38 Å, 2 Al at 1.99 to 2.06 Å and 3 La at 2.75 to 2.85 Å. One O lies between the sites, with 1 N at 1.38 Å, 1 Al at 1.87 Å and 2 La at 2.39 to 2.46 Å. A 6-fold site of O is empty, 2.51 Å from the N and 1.16 Å from the O. Those two atoms are 1.38 Å apart.", "relaxation_energy_eV": {"HSE06": 1.51, "DD-r²SCAN": 1.57, "HISS": 1.63, "r²SCAN": 1.36}, "phonon_energy_meV": {"HSE06": 22, "DD-r²SCAN": 22, "HISS": 24, "r²SCAN": 23}, "Huang_Rhys_factor": {"HSE06": 57.0, "DD-r²SCAN": 60.0, "HISS": 59.0, "r²SCAN": 50.0}}, {"charge": 1, "net_spin_μB": 2, "structure_in_HSE06": "One N lies on a 6-fold site of O, with 1 O at 1.35 Å, 2 Al at 1.92 to 2.23 Å and 2 La at 2.59 to 2.61 Å. One O lies between the sites, with 1 N at 1.35 Å, 1 Al at 1.82 Å and 2 La at 2.39 to 2.43 Å. A 6-fold site of O is empty, 2.89 Å from the N and 1.57 Å from the O. Those two atoms are 1.35 Å apart.", "relaxation_is_a_rough_one_from_an_extended_curve_in": "HSE06, DD-r²SCAN, HISS and r²SCAN", "relaxation_energy_eV": {"HSE06": 1.39, "DD-r²SCAN": 1.31, "HISS": 1.56, "r²SCAN": 1.12}, "phonon_energy_meV": {"HSE06": 22, "DD-r²SCAN": 22, "HISS": 24, "r²SCAN": 21}, "Huang_Rhys_factor": {"HSE06": 53.0, "DD-r²SCAN": 50.0, "HISS": 56.0, "r²SCAN": 43.0}}], "electron_capture": {"reaction": "N_O(+2) + e⁻ → N_O(+1)", "centre": "attractive", "energy_released_eV": {"HSE06": 0.83, "DD-r²SCAN": 1.12, "HISS": 0.87, "r²SCAN": 0.55}, "barrier_rests_on_an_extended_curve_in": "HSE06, DD-r²SCAN, HISS and r²SCAN", "barrier_on_the_curves_eV": {"HSE06": 0.06, "DD-r²SCAN": 0.01, "HISS": 0.08, "r²SCAN": 0.08}, "Marcus's_barrier_eV": {"HSE06": 0.07, "DD-r²SCAN": 0.02, "HISS": 0.08, "r²SCAN": 0.1}, "absorbed_light_that_frees_the_carrier_eV": {"HSE06": 2.34, "DD-r²SCAN": 2.69, "HISS": 2.5, "r²SCAN": 1.91}, "doubts_on_the_cross_section": "A value over 7.4e-14 cm² passes what s-wave scattering allows at 300 K, so it only shows that the capture is very fast.", "direct_multiphonon_cross_section_at_300_K_cm²": {"HSE06": 8.3e-14, "DD-r²SCAN": 7.7e-13, "HISS": 3.3e-14, "r²SCAN": 3.6e-14}, "its_range_among_the_hybrids_in_decades": 1.4, "in_HSE06": {"coupling_eV_per_u½Å": 0.053, "coupling_taken_at": "N_O(+1)", "Sommerfeld_factor_at_300_K": 9.0, "coefficient_at_300_K_cm³_per_s": 1.3e-06, "cross_section_cm²": {"150 K": 7.2e-14, "450 K": 8.2e-14}, "its_activation_energy_near_300_K_eV": 0.0}}, "hole_capture": {"reaction": "N_O(+1) + h⁺ → N_O(+2)", "centre": "repulsive", "energy_released_eV": {"HSE06": 4.63, "DD-r²SCAN": 5.13, "HISS": 5.29, "r²SCAN": 3.84}, "barrier_on_the_curves_eV": {"DD-r²SCAN": "over 2.5", "HISS": "over 2.5"}, "Marcus's_barrier_eV": {"HSE06": 1.75, "DD-r²SCAN": 2.37, "HISS": 2.15, "r²SCAN": 1.36}, "emitted_light_eV": {"HSE06": 3.13, "DD-r²SCAN": 3.56, "HISS": 3.66, "r²SCAN": 2.48}, "its_width_at_0_K_eV": {"HSE06": 0.52, "DD-r²SCAN": 0.52, "HISS": 0.54, "r²SCAN": 0.51}, "doubts_on_the_cross_section": "In HSE06 the capture releases over three times its relaxation energy, where one vibration gives far too little, and other routes usually take over.", "direct_multiphonon_cross_section_at_300_K_cm²": {"HSE06": "under 1e-24", "DD-r²SCAN": "under 1e-24", "HISS": "under 1e-24", "r²SCAN": "under 1e-24"}, "in_HSE06": {"coupling_eV_per_u½Å": 0.0098, "coupling_taken_at": "N_O(+1)", "Sommerfeld_factor_at_300_K": 0.03}}, "agreement_between_methods": {"the_level_lies": {"in the gap's upper half": "HSE06, DD-r²SCAN, HISS and r²SCAN"}, "the_lower_barrier_on_the_curves_is": {"the electron's": "HSE06, DD-r²SCAN, HISS and r²SCAN"}, "the_electron's_capture_is": {"not inverted": "HSE06, DD-r²SCAN, HISS and r²SCAN"}, "the_hole's_capture_is": {"inverted": "HSE06, DD-r²SCAN, HISS and r²SCAN"}, "range_of_λ_among_the_hybrids_as_percent_of_its_mean": 10}, "atoms_in_HSE06": {"orbital_that_takes_the_carrier": "By Löwdin's projections at x = 0.5 and one k-point, which can make like atoms differ, it has 23% on La3 (mostly d), 15% on Al3 (mostly p), 10% on La1 (mostly d) and 10% on La5 (mostly d), and 6% on the half of the atoms that is furthest from the defect.", "bonds_and_near_distances_that_change_most_Å_from_+2_to_+1": ["La4–N1 2.848 → 2.589", "La1–N1 2.815 → 3.057", "Al1–N1 1.993 → 2.230", "La6–O6 2.787 → 2.564", "O2–La7 3.005 → 2.811", "La2–O9 2.675 → 2.865"], "columns": "atom | place at x = 0, in Å from the defect's middle | move to x = 1, in Å | moments at x = 0 and 1, in μB | Bader charges likewise", "nearest_atoms": ["N1 | 0.13 0.73 -1.06 | 0.06 0.14 -0.37 | 0.57 0.57 | -0.76 -0.74", "O1 | -0.15 -0.04 0.05 | 0.05 0.20 -0.37 | 0.18 0.26 | -0.94 -0.98", "Al1 | 1.71 -0.05 -0.13 | -0.01 -0.02 0.04 | 0.01 0.07 | 2.58 2.57", "Al2 | -1.34 1.51 -2.27 | -0.02 0.04 -0.07 | 0.01 0.02 | 2.58 2.58", "Al3 | -1.39 -1.69 2.19 | 0.07 0.04 -0.02 | 0.00 0.18 | 2.57 2.25", "La1 | -1.42 1.69 1.09 | 0.06 -0.10 0.02 | 0.02 0.12 | 2.19 2.15", "La2 | -1.36 -1.71 -1.29 | 0.00 0.00 0.05 | 0.02 0.06 | 2.20 2.19", "O2 | 0.24 -2.15 3.00 | -0.05 -0.16 0.09 | 0.00 0.04 | -1.59 -1.63", "O3 | 1.36 -1.62 -1.16 | 0.04 -0.05 0.11 | 0.02 0.01 | -1.59 -1.60", "O4 | 1.67 1.52 0.94 | -0.04 0.03 -0.06 | 0.02 0.01 | -1.59 -1.60", "O5 | -1.06 -3.01 0.92 | -0.07 -0.04 -0.02 | 0.00 0.03 | -1.60 -1.62", "O6 | -1.32 -0.06 3.09 | -0.06 -0.07 0.21 | 0.00 0.04 | -1.61 -1.63", "O7 | 2.57 -0.99 1.13 | 0.07 0.07 0.04 | 0.00 0.02 | -1.61 -1.64", "O8 | -2.55 0.56 -1.20 | 0.00 -0.02 -0.06 | 0.00 0.00 | -1.60 -1.59", "O9 | -1.07 -0.04 -3.36 | -0.09 0.07 -0.15 | 0.04 0.04 | -1.58 -1.58", "La3 | 1.48 -0.01 3.26 | -0.04 -0.05 -0.03 | 0.00 0.18 | 2.20 2.08", "La4 | 1.48 -0.08 -3.43 | 0.01 0.01 -0.02 | 0.02 0.04 | 2.20 2.19", "La5 | 1.46 -3.22 0.99 | -0.03 0.05 0.02 | 0.00 0.09 | 2.20 2.15", "La6 | -1.25 -1.59 5.42 | 0.00 -0.01 -0.02 | 0.00 0.01 | 2.20 2.20", "La7 | -1.24 -4.76 3.21 | 0.00 0.03 -0.01 | 0.00 0.00 | 2.20 2.20"]}, "curves_in_HSE06": {"columns": "x | Q in u½Å | the cell's energy in eV above its own minimum, of N_O(+2) | of N_O(+1). Brackets mark a point that the curve leaves out, as one charge's electrons are changing their state there or before it, and a dash one that wasn't obtained.", "points": ["-1.27 | -5.96 | 2.618 | –", "-0.95 | -4.49 | 1.417 | (2.155)", "-0.65 | -3.04 | 0.619 | (1.355)", "-0.33 | -1.57 | 0.157 | (0.853)", "0.00 | 0.00 | 0.000 | (0.629)", "0.25 | 1.18 | 0.081 | (0.527)", "0.50 | 2.35 | 0.311 | 0.273", "0.75 | 3.53 | 0.679 | 0.073", "1.00 | 4.71 | 1.182 | 0.000", "1.35 | 6.36 | 2.121 | 0.164", "1.66 | 7.82 | 3.222 | 0.624", "1.97 | 9.27 | 4.595 | 1.424", "2.27 | 10.71 | 6.293 | 2.624"]}, "host_crystal": {"primitive_cell_Å": ["-2.6844 1.5498 4.3704", "-2.6844 -1.5498 -4.3704", "0.0000 -3.0997 4.3704"], "supercell_matrix": [[-1, 1, -1], [-1, 1, 3], [3, 1, -1]], "nearest_image_Å": 13.1, "means_over_directions_in_r²SCAN": {"optical_permittivity": 4.42, "static_permittivity": 27.1, "mean_longitudinal_optical_phonon_meV": 78}, "masses_of_one_band_and_valley_in_HSE06": {"electron": {"density_of_states": 0.57, "harmonic_mean": 0.56}, "hole": {"density_of_states": 2.6, "harmonic_mean": 1.6}}}, "notes_on_the_results": {"notes_with_values_in_HSE06_unless_they_name_another_method": ["N_O(+2) is never the lowest charge (a negative U), by at least 0.02 eV: +3 and 0 are equal at 1.34 eV from the valence band's edge.", "This N_O(+1) lies 3.25 eV above the lowest that was found at that charge, and so is metastable. The level between the two charges' lowest states is at 1.39 eV from the valence band's edge.", "N_O(+1) is never the lowest charge (a negative U), by at least 0.07 eV: +3 and 0 are equal at 1.34 eV from the valence band's edge.", "At its own structure N_O(+1) has a lower electronic state than the one whose values are given: by 0.99 eV in HSE06 (net spin 0 μB) and 1.29 eV in r²SCAN (net spin 0 μB)."]}, "run_times": ["HSE06 relaxation and search for lower electronic states in our DFT code, 4 runs (160 atoms): 29 to 88 s each on one H100.", "HSE06 in our DFT code: both charges' relaxations, the points of both curves, and the searches for lower electronic states (160 atoms): 227 s on one H100.", "HSE06 relaxation of the perfect supercell, and band edges in the primitive cell, in our DFT code (160 atoms): 13 s on one H100.", "HSE06 electron–phonon couplings with the band edges in our DFT code (160 atoms): 109 s on one H100.", "DD-r²SCAN in our DFT code: both charges' relaxations, the points of both curves, and the searches for lower electronic states (160 atoms): 319 s on one H100.", "DD-r²SCAN relaxation of the perfect supercell, and band edges in the primitive cell, in our DFT code (160 atoms): 14 s on one H100.", "HISS in our DFT code: both charges' relaxations, the points of both curves, and the searches for lower electronic states (160 atoms): 308 s on one H100.", "HISS relaxation of the perfect supercell, and band edges in the primitive cell, in our DFT code (160 atoms): 25 s on one H100.", "r²SCAN in our DFT code: both charges' relaxations, the points of both curves, and the searches for lower electronic states (160 atoms): 1,202 s on 32 vCPUs (AMD EPYC 9755).", "r²SCAN relaxation of the perfect supercell, and band edges in the primitive cell, in our DFT code (160 atoms): 40 s on 32 vCPUs (Intel Xeon)."]}